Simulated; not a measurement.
{"formula": "Ba2Sr3Ga5Sn", "space_group": "P-6m2", "property": "orbital make-up of the electronic states", "method": {"name": "r²SCAN, with Löwdin's projections of the states", "program": "our DFT code", "known_error": "In our tests on 61 crystals, our DFT code and VASP agreed within 0.05 eV on a centre and 1 point on a share nine times in ten, but another choice of orbitals often changes a share by 10 to 60% of itself, and typically moves a centre by 0.1 eV, or by 0.3 for an early metal's d and 0.7 for a metal's p."}, "notes": ["Our DFT code projects the states on free atoms' orbitals, made orthogonal by Löwdin's method, and our own script averages over energy, so counts and shares are approximate.", "A shell's centre is the mean energy of the middle 80% of its filled states, over all its element's atoms, and its marks are the means around their 10% and 90% points. Its count includes its share of the bonds, so a formally empty shell has one too.", "Energies are from the Fermi level, and states are counted down to −17 eV. A shell may have gaps between its marks, so its centre is a mean and needn't be a level. Weight in a distant band can pull a mark far out, and the centre too.", "Densities of states are of both spins, and are converged to about 5%, except beside narrow peaks and in dips. Those at the Fermi level are averaged over about 0.1 eV, so beside a steep edge they take in its tail.", "The rest of the states lies in shells that aren't named, such as most elements' outer s, or in no orbital, as between the atoms. Most metals' empty p shells aren't projected on, so their neighbours' counts and shares take in part of that weight.", "The empty d shells of Ba and Sr are projected on for the shares, and not for the counts.", "The d shells of Ba and Sr are wide enough to take in part of the neighbours' states, so their weight at the Fermi level can be too high.", "These states are calculated without spin–orbit coupling, which would split Ba 5p and Sn 5p."], "structure": {"cell": {"a": 5.852, "c": 10.718}, "sites": [["Ba", "2g", 0, 0, 0.2011], ["Sr", "1c", "1/3", "2/3", 0], ["Sr", "2i", "2/3", "1/3", 0.3316], ["Ga", "2h", "1/3", "2/3", 0.3195], ["Ga", "3k", 0.1551, 0.8449, 0.5], ["Sn", "1e", "2/3", "1/3", 0]], "relaxed_in": "r²SCAN", "starting_structure": "a calculated one from the Open Quantum Materials Database"}, "values": {"filled_shells": {"Ba 5p": {"electrons_per_atom": 5.9, "centre_eV": -14.32, "lower_mark_eV": -14.4, "upper_mark_eV": -14.2}, "Ga 4s": {"electrons_per_atom": 1.2, "centre_eV": -5.96, "lower_mark_eV": -9.2, "upper_mark_eV": -2.5}, "Ga 4p": {"electrons_per_atom": 2.6, "centre_eV": -2.44, "lower_mark_eV": -7.2, "upper_mark_eV": -0.4}, "Sn 5s": {"electrons_per_atom": 1.7, "centre_eV": -6.56, "lower_mark_eV": -6.8, "upper_mark_eV": -5.9}, "Sn 5p": {"electrons_per_atom": 4.3, "centre_eV": -1.13, "lower_mark_eV": -1.9, "upper_mark_eV": -0.5}}, "states_at_the_fermi_level_per_eV_per_atom": 0.2, "mean_states_per_eV_per_atom_in_ranges_from_the_fermi_level": {"−1.5 to 0 eV": 0.63, "−0.3 to 0 eV": 0.47, "0 to 0.3 eV": 0.22, "0 to 1.5 eV": 0.47}, "shares_at_the_fermi_level_percent": {"Ga 4p": 46, "Sr 4d": 22, "Ba 5d": 12, "Sn 5p": 11, "Ga 4s": 4, "the rest": 5}, "states_at_the_fermi_level_per_eV_per_atom_of_its_element": {"Ba 5d": 0.14, "Sr 4d": 0.17, "Ga 4s": 0.017, "Ga 4p": 0.2, "Sn 5s": 0.004, "Sn 5p": 0.24}}, "ground_state": {"method": "r²SCAN", "program": "our DFT code", "energy_above_hull_meV_per_atom": 36, "magnetic_order": "none"}, "notes_on_the_results": {"notes": ["Within 1.5 eV of the Fermi level the density of states, per eV and atom and averaged over about 0.1 eV, is highest (0.94) at −1.30 eV. It stays above half of that from −1.88 to −0.18 eV, which reaches beyond those 1.5 eV. Within 1.5 eV of the Fermi level it is lowest (0.14) at +0.50 eV."]}, "run_times": {"this_property": ["Our DFT code, r²SCAN single point with density of states, 2 runs (11 atoms, 196 k-points, 1,014-point k-mesh for the density of states): 37 to 44 s each on 16 vCPUs (AMD EPYC).", "Of these, the runs added for the analysis of the shells (methods run: r²SCAN) used 12 vCPU-minutes.", "Of these, the runs added for the analysis of the Fermi level (methods run: r²SCAN) used 9.9 vCPU-minutes.", "A calculation may also rest on runs that weren't added for it."]}}